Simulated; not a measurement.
{"property": "XPS core-level shifts at a defect", "host": "zinc-blende AlAs", "formula": "AlAs", "space_group": "F-43m", "defect": "Al on a site of As", "symbol": "Al_As(+4)", "charge": 4, "series": ["Core-level shifts of the host's atoms around native defects in zinc-blende AlAs"], "method": "Every value is calculated by DFT, and not measured, in the plane-wave PAW program VASP 6.6.1. The cell has 216 sites, on a lattice from r²SCAN in our DFT code, with one mean-value k-point, a cutoff of 320 eV and the PAW files Al_GW and As_GW. The start is the lowest state of this charge in an earlier search of many sites, shapes and spins, in r²SCAN and HSE06. Its relaxation is in the meta-GGA r²SCAN, as a closed shell. That state's bonds, charges and core levels are used to choose at most three atoms, within 5.5 Å of the defect. On that structure, r²SCAN, the screened hybrid HSE06 and the GGA PBEsol give each one's binding energy as the difference of two total energies (ΔSCF), without and with a whole core hole. Its electron leaves the cell, the valence electrons relax, and the atoms and the other core electrons are held. The hole has no spin, and there is no spin–orbit coupling. Such an energy holds a constant of the PAW file, so only its shift is given, from a reference in the same supercell. Our own code aligns each cell with the perfect one by its far atoms' core levels, and takes out the potential of a charged defect's images, as Kumagai and Oba's point charges (Phys. Rev. B 89, 195205) in the crystal's calculated static permittivity. Bader charges are from critic2, with the smooth valence density summed in the whole density's basins, so they can differ from all-electron ones. The warm-ups start from neutral atoms' density, which in a charged cell draws a harmless warning from VASP's mixer (BRMIX).", "definitions": "A positive shift is to a higher binding energy. It's that between two peaks of one sample, with one Fermi level, in the limit of few defects. A defect that moves the Fermi level also moves all the peaks together, which isn't counted. A charged defect's own potential is counted, with no screening by free carriers or by a nearby defect of the other sign. The initial-state part is from the Kohn–Sham core level in the ground state, and the screening part is the rest, which is negative where the electrons screen the hole better than at the reference. The final state is the one that an SCF with a closed shell reached, and there are no satellites, widths or intensities. Few atoms lie beside a dilute defect, so a shift doesn't show that its peak could be seen. A small v is a vacancy.", "lab_check": "This method missed its lab check, whose mark was a mean miss of 25%. On 36 shifts of a host's atom with one or two known bonds changed, r²SCAN's mean miss was 0.63 eV, or 56% of the measured shifts' mean size (59% in HSE06 and 52% in PBEsol). Of the 34 that were measured at 0.3 eV or more, it gave 33 the right sign and 1 almost no shift, but it gave the smaller shift of Si–H in silicon the wrong sign. All are lines of O, C, Si, Ge or As, so no metal's line was checked, and none was measured at a lone defect in a bulk crystal. They are of the same bond at a surface, at an interface or in a film, where its strain, screening and charge differ. Our shift was too large in 13 of the 14 where our defect was charged (mostly O–H), and too small in 15 of the 22 where it was neutral. On 6 shifts between two forms of a guest, mostly in heavily doped or implanted samples, r²SCAN's mean miss was 2.55 eV (89%), with every sign right. Most of that miss is from two shifts in SiO₂ between forms of opposite charge, which it made about 2.5 times too large.", "known_error": "In our tests in r²SCAN, a cell about twice as large moved 35 shifts at 16 charged defects by a mean 0.02 eV (1.5% of their mean size) and at most 0.08, and 12 shifts at 6 neutral ones by a mean 0.04 eV (6%) and at most 0.15, at a deep defect in silicon. A cutoff of 600 eV with harder PAW files for the light elements moved 20 shifts by a mean 0.01 eV (0.7%). Like atoms' core levels in the perfect cells differ by up to 0.04 eV, and mostly by under 0.01, so a shift of under 0.1 eV means little. Searching 47 defects again, with three times the random moves, found a state that was over 0.1 eV lower at 5 of their 154 stable charges (3%), all in oxides.", "notes": ["With one k-point, atoms that should be alike beside a deep defect in silicon can differ in their places and shifts, and the most shifted of them is the one given. This host has shown the same error.", "In our tests on a few gas molecules, the frozen core of this PAW file for Al put two Al 2p shifts a mean 0.15 eV (12%) off all-electron ΔSCF's in PySCF.", "This PAW file for As freezes the shallow 3d shell that holds the hole, which can put its shifts off, above all beside O or F. "], "lines": [{"line": "Al 2p", "atom": "Al1", "which": "part of the defect itself, on no site of Al's own or sharing one", "neighbours_in_r²SCAN": "3 As at 2.63 Å and 6 Al at 2.85 to 3.24 Å", "Bader_charge_in_r²SCAN_e": 0.9, "against": "the line of Al in the perfect crystal", "note": "With the hole the far atoms feel only part of the charge that they do of a hole in the perfect crystal (73% in PBEsol). So some charge may have fallen towards that hole, or another final state may lie close by, and this shift is less sure.", "shift_eV": {"r²SCAN": 1.92, "HSE06": 2.05, "PBEsol": 1.8}, "agreement_between_methods": "The three methods agree on the sign. They span 0.25 eV, or 13% of their mean size.", "parts_in_r²SCAN_eV": {"initial_state": 2.16, "screening": -0.24}, "alignment_and_images_included_in_r²SCAN_eV": 0.88, "reference_sites_in_r²SCAN": [{"neighbours": "4 As at 2.46 Å", "Bader_charge_e": 1.99}]}, {"line": "As 3d", "atom": "As4", "which": "of the As at and around the defect, the one with the largest initial-state shift, which is on or near a site of its own, 2.6 Å from the nearest part of the defect", "neighbours_in_r²SCAN": "5 Al at 2.47 to 2.64 Å", "Bader_charge_in_r²SCAN_e": -2.08, "against": "the line of As in the perfect crystal", "note": "With the hole the far atoms feel only part of the charge that they do of a hole in the perfect crystal (68% in r²SCAN). So some charge may have fallen towards that hole, or another final state may lie close by, and this shift is less sure.", "shift_eV": {"r²SCAN": 1.64, "HSE06": 1.64, "PBEsol": 1.5}, "agreement_between_methods": "The three methods agree on the sign. They span 0.14 eV, or 9% of their mean size.", "parts_in_r²SCAN_eV": {"initial_state": 1.82, "screening": -0.18}, "alignment_and_images_included_in_r²SCAN_eV": 0.86, "reference_sites_in_r²SCAN": [{"neighbours": "4 Al at 2.46 Å", "Bader_charge_e": -1.99}]}], "structure_in_r²SCAN": {"shape": "One Al lies between the sites, with 3 As at 2.63 Å and 6 Al at 2.85 to 3.24 Å. A 4-fold site of As is empty, 2.04 Å from the Al.", "largest_force_eV_per_Å": 0.03, "triplet_above_the_closed_shell_at_this_structure_and_k_point_eV": 1.18, "nearest_and_most_shifted_atoms": {"columns": "atom, x, y and z (Å from the defect's middle), Bader charge (e), and initial-state shift (eV; Al 2p and As 3d) from its own site in the perfect crystal, or for one of the defect's own atoms from its reference", "rows": ["Al1 -0.590 0.589 -0.589 +0.90 +2.16", "As2 -2.270 -0.536 -2.266 -2.08 +1.82", "As3 -2.270 2.267 0.537 -2.08 +1.82", "As4 0.536 2.268 -2.268 -2.08 +1.82", "Al5 -0.984 0.985 2.211 +1.80 +1.66", "Al6 -0.987 -2.214 -0.987 +1.80 +1.67", "Al7 2.218 0.993 -0.993 +1.80 +1.66", "Al8 2.327 -2.326 2.326 +1.90 +1.58", "Al9 -3.813 0.840 -0.839 +1.99 +1.33", "Al10 -0.839 3.813 -0.837 +1.98 +1.34", "Al11 -0.839 0.838 -3.814 +1.98 +1.34", "As12 -2.261 -0.633 3.438 -1.96 +1.23", "As13 0.633 2.262 3.439 -1.96 +1.23", "As14 3.440 -0.631 -2.263 -1.96 +1.23", "As15 -2.262 -3.438 0.633 -1.96 +1.23", "As16 3.440 2.263 0.631 -1.96 +1.23"]}, "primitive_cell_Å": ["2.8394 -2.8394 0.0000", "-2.8394 0.0000 -2.8393", "2.8394 2.8394 0.0000"], "supercell_matrix": [[-3, -6, -3], [-3, 0, 3], [-3, 0, -3]], "nearest_image_Å": 17}, "run_times": ["r²SCAN relaxation in VASP, with core levels and a triplet's single point (216 atoms): 1,222 s on 16 vCPUs (AMD EPYC).", "r²SCAN relaxation of the perfect cell in VASP, with core levels (216 atoms): 472 s on 16 vCPUs (AMD EPYC).", "r²SCAN single point in VASP, and its Bader charges in critic2, 2 runs (216 atoms): 317 to 456 s each on 16 vCPUs (AMD EPYC).", "r²SCAN single points without a core hole and with each, in VASP, from a semilocal warm-up, 3 runs (216 atoms): 641 to 870 s each on 16 vCPUs (AMD EPYC).", "HSE06 single point without a core hole, in VASP, from a semilocal warm-up, 2 runs (216 atoms): 947 to 1,073 s each on 16 vCPUs (AMD EPYC).", "HSE06 single point with a core hole, in VASP, from a semilocal warm-up, 4 runs (216 atoms): 1,216 to 1,848 s each on 16 vCPUs (AMD EPYC, Intel Xeon).", "PBEsol single points without a core hole and with each, in VASP, from a semilocal warm-up, 3 runs (216 atoms): 235 to 462 s each on 16 vCPUs (AMD EPYC, Intel Xeon).", "PBEsol single point without a core hole, in VASP, from a semilocal warm-up (216 atoms): 310 s on 16 vCPUs (AMD EPYC)."]}